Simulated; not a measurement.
{"fragment": "Mo(N(CH3)2)2(NH2)", "formula": "MoC4H14N3", "face": "β-Mo₂N(001)", "about": "Part of a network of reactions for the thermal atomic layer deposition of Mo2N on itself. The slab was cut from the crystal at rev-vdW-DF2's lattice (a = 4.244, c = 7.987 Å), and is 10.3 Å thick, with its lowest 67% of atoms held and Mo and N outermost. In rev-vdW-DF2 it had the lowest surface energy of 12 endings with the film's own formula, of 8 low-index faces that aren't polar, each in its smallest cell. In rev-vdW-DF2's tests of this slab with Cl, CO and an adatom, a finer k-mesh than the energies' moved an energy of adsorption by up to 0.03 eV (1.3%), a wider cell (where the site was the same) by 0.01 eV (0.4%), and more held layers by 0.01 eV (0.6%), where the percentages are of those energies' mean size. In rev-vdW-DF2 3.5% of the bulk crystal's phonon modes are imaginary, down to 125i cm⁻¹, so it may distort, though this slab didn't. By that functional's static energies this ending would take up more N wherever the film is stable, so a lone fragment here binds to a face that would probably be partly covered. Vibrations are taken on a rigid slab, so by the reduced mass the stretch of a bond to one of its N, other than H's, can be a quarter or more too low. The film is taken to be this form of the crystal, though it may grow in another, or be amorphous.", "method": "Plane-wave PAW DFT. rev-vdW-DF2 made the structures and vibrations, from starts that learned potentials proposed, and r²SCAN+rVV10, optB88-vdW and RPBE are single points on those structures. optB88-vdW is close kin to rev-vdW-DF2, so their agreement shows little, and RPBE has no dispersion, so it binds large fragments too weakly. A star marks what is adsorbed. Each fragment is alone in its cell on a clean face, where a film that grows is crowded and rough. Energies are electronic, with no zero-point energy unless they say so. The slab is Mo72N36, with its lowest 72 atoms held, in a cell of 1.08 nm² by 30 Å, with a dipole correction. Its k-mesh is 2×2 shifted for structures and 3×3 shifted for energies, which are extrapolated from a Gaussian smearing of 0.2 eV. Each energy had a search for lower electronic states. rev-vdW-DF2's also tested for a magnet, and the other methods have spin only where it found one. Free molecules and solids were relaxed in rev-vdW-DF2 too, in cells and meshes of their own, and each method has one cutoff for them and the slab. Atoms count as bonded within 1.22 times the sum of their covalent radii plus 0.1 Å, and hollows of different stacking aren't told apart. Wavenumbers are with the slab held still, so by the reduced mass the stretch of a bond to one of its atoms is too low, by up to about half where that atom is much the lighter.", "search": "The learned potential PET-MAD relaxed 112 starts, which were made by docking it at random sites. It then tried 96 changes to the lowest. Another learned potential relaxed 144 more starts. DFT relaxed 5 of the proposed structures.", "known_errors": ["Against 9 binding energies of H, O and small molecules on Ru, Rh and Ir, derived from measurements, the mean absolute error was 0.33 eV (29% of the mean size) in rev-vdW-DF2, 0.49 (43%) in r²SCAN+rVV10, 0.33 (29%) in optB88-vdW and 0.29 (25%) in RPBE. In rev-vdW-DF2, all of them were too strong. RPBE's error is mostly that of NH₃ and two alkanes, which it binds too weakly or not at all. In rev-vdW-DF2, 7 differences between them of over 0.2 eV (0.61 on average) were 25% off, and 100% had the right sign. So rev-vdW-DF2 missed our pass mark (0.2 eV and 25%, with differences under 50% off and 85% right in sign). Trends between faces are barely tested. No measured case had a halogen, a precursor or a large ligand, or was on Mo or a compound.", "In all 26 whole reactions that were checked against tabulated enthalpies (of metal halides, carbonyls and RuO₄), all four methods put the way from the gaseous precursor to the film too far uphill, by a mean 1.6 to 1.9 eV a molecule (47% to 57% of the mean size). Their spread doesn't show this error, and how it's shared among the steps is unknown.", "A random 75 early fragments were searched again, about three times as hard and from another seed. In rev-vdW-DF2 that found a state over 0.1 eV lower (3% of a mean formation energy) in 6 of them, by at most 0.8 eV. The larger ones among them had had about 50 to 65 starts on PET-MAD, where later ones have 112."], "first_starts_that_became_something_else_on_PET-MAD": {"Mo(N(CH3)2)(NH2)* + N(CH3)2*": 2, "Mo(N(CH3)2)2* + NH2*": 1}, "formation_energy_eV": {"reaction": "Mo(solid) + 4 CH4(g) + 3 NH3(g) → Mo(N(CH3)2)2(NH2)* + 5.5 H2(g)", "rev-vdW-DF2": 1.25, "r²SCAN+rVV10": 1.53, "optB88-vdW": 0.92, "RPBE": 4.04, "range": "3.12 eV, 161% of their mean size (0.61 eV without RPBE)", "signs": "agree"}, "in_rev-vdW-DF2": {"bonded": "Mo to 4 Mo; N to 1 Mo (×2)", "bonds_to_the_slab_Å": {"Mo1–Mo(s)": [2.34, 2.92, 2.95, 3.35], "N15–Mo(s)": [2.19], "N20–Mo(s)": [2.15]}, "own_bonds_Å": {"Mo1–N6": 1.98, "C2–N6": 1.45, "N6–C7": 1.45, "Mo1–N15": 2.14, "C11–N15": 1.47, "N15–C16": 1.48, "Mo1–N20": 2.12}, "bader_charge_e": -0.32, "bader_charges_e": {"Mo1": 1.09, "C2": 0.33, "N6": -1.04, "C7": 0.33, "C11": 0.31, "N15": -1.1, "C16": 0.29, "N20": -1.19}, "work_function_eV": {"clean": 4.15, "with_it": 3.21}, "d_band_centre_of_the_bonded_atoms_when_clean_eV": -0.3, "largest_move_of_a_slab_atom_Å": 0.25, "wavenumbers_cm-1": "52 61 74 93 97 116 146 159 173 191 201 210 239 253 275 299 306 309 349 427 469 494 501 524 585 698 725 900 931 1008 1024 1043 1062 1096 1102 1116 1142 1190 1217 1367 1375 1390 1397 1412 1415 1416 1422 1427 1434 1439 1445 1473 2842 2847 2855 2858 2881 2892 2910 2913 2973 2977 2991 2995 3332 3423", "poses_and_their_eV_above_it_on_the_structures_mesh": [["Mo to 4 Mo; N to 1 Mo (×2)", 0.0], ["Mo to 3 Mo and 1 N; N to 1 Mo (×2)", 0.07], ["Mo to 4 Mo; N to 1 Mo (×2)", 0.12], ["Mo to 4 Mo; N to 1 Mo (×3)", 0.15], ["Mo to 4 Mo; N to 1 Mo (×3)", 0.21]], "structure_Å": "Mo1 0.00 0.00 1.75; C2 1.88 1.81 3.46; H3 2.81 1.42 3.92; H4 2.12 2.21 2.46; H5 1.51 2.64 4.10; N6 0.88 0.76 3.35; C7 0.54 0.21 4.65; H8 0.14 0.98 5.33; H9 1.43 -0.23 5.14; H10 -0.22 -0.59 4.55; C11 -2.84 0.29 2.77; H12 -3.85 0.75 2.66; H13 -2.90 -0.74 2.42; H14 -2.58 0.30 3.85; N15 -1.85 1.06 2.00; C16 -1.73 2.39 2.61; H17 -0.93 2.97 2.15; H18 -2.69 2.94 2.49; H19 -1.51 2.31 3.69; N20 1.02 -1.85 1.94; H21 1.94 -1.76 2.39; H22 0.51 -2.62 2.38; Mo(s) 1.00 0.98 -0.12; Mo(s) -1.88 -1.89 -0.29; Mo(s) -1.94 1.00 -0.19; Mo(s) 1.02 -1.95 -0.21"}, "run_times": ["a search for a fragment's poses with the learned potential PET-MAD (130 atoms): 820 s on 16 vCPUs (AMD EPYC).", "relaxations with a learned potential, and not DFT (130 atoms): 26 s on one shared H100.", "rev-vdW-DF2 relaxation of a slab, 6 runs (108 to 130 atoms): 56 to 727 s each on 16 vCPUs (AMD EPYC, Intel Xeon).", "rev-vdW-DF2 single point on a slab, with a search for lower electronic states, 4 runs (108 to 130 atoms): 44 to 3,367 s each on 16 vCPUs (AMD EPYC, Intel Xeon).", "r²SCAN+rVV10 single point on a slab, with a search for lower electronic states, 2 runs (108 to 130 atoms): 206 to 618 s each on 16 vCPUs (AMD EPYC, Intel Xeon).", "optB88-vdW single point on a slab, with a search for lower electronic states, 2 runs (108 to 130 atoms): 107 to 213 s each on 16 vCPUs (Intel Xeon).", "RPBE single point on a slab, with a search for lower electronic states, 2 runs (108 to 130 atoms): 61 to 160 s each on 16 vCPUs (AMD EPYC, Intel Xeon).", "rev-vdW-DF2 force constants of an adsorbate by finite differences in the DFT code, 4 runs (130 atoms): 741 to 1,757 s each on 16 vCPUs (AMD EPYC, Intel Xeon)."]}